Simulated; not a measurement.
{"formula": "K2Tl3NpO6", "space_group": "C2/m", "property": "spin–orbit splittings at the band edges", "method": {"name": "r²SCAN with spin–orbit coupling", "program": "dft", "known_error": "In our tests on 11 semiconductors with no atom heavier than tellurium, r²SCAN's split-off energies were typically 5% under the measured ones (in Carrier and Wei, arXiv:cond-mat/0403409), while its gaps are usually too narrow, and its spin splittings have had only one test against measurement (Sakano et al., arXiv:1205.3005)."}, "notes": ["The bands, and so the gap, were made self-consistent with spin–orbit coupling, with no atom moved.", "The crystal has an inversion, which with time reversal keeps every level twofold, so no band's spins are split.", "Coordinates of k are in the reciprocal axes of the conventional cell.", "The remaining notes are on the crystal's structure and ground state.", "Where empty 5f levels set the gap, that in r²SCAN can be far narrower than a hybrid functional's, and we haven't tested it against measurement.", "With spin–orbit coupling a gap in r²SCAN is usually too narrow, so it needn't be nearer the real one than the gap without."], "values": {"r²SCAN_gap_without_the_coupling_eV": 0.86, "r²SCAN_gap_with_the_coupling_eV": 0.74, "valence_top_at": "Γ", "conduction_bottom_at": "zone-boundary point k = (0, 1, 0)", "valence_spin_splitting_meV": 0, "valence_spin_splitting_coefficient_α_eV_Å": 0, "conduction_spin_splitting_meV": 0, "conduction_spin_splitting_coefficient_α_eV_Å": 0}, "structure": {"cell": {"a": 6.567, "b": 11.455, "c": 6.408, "beta": 107.65}, "sites": [["K", "4g", 0, 0.1684, 0], ["Tl", "2c", 0, 0, 0.5], ["Tl", "4h", 0, 0.3428, 0.5], ["Np", "2b", 0, 0.5, 0], ["O", "4i", 0.3203, 0, 0.2348], ["O", "8j", 0.1878, 0.379, 0.173]], "relaxed_in": "r²SCAN", "starting_structure": "a calculated one from the Alexandria database"}, "ground_state": {"method": "r²SCAN", "program": "dft", "energy_above_hull_meV_per_atom": 59, "magnetic_order": "none"}, "notes_on_the_results": {"notes": ["Without the coupling, neither edge is a threefold level that lies clear of the other bands, so no split-off energy is given."]}, "run_times": {"this_property": ["r²SCAN+SOC single point with band energies (12 atoms, 80 k-points, with a search for the band edges over many further k-points): 5.6 min on 16 vCPUs (Intel Xeon)."]}}